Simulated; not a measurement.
{"material": "amorphous SiO₂/largely crystalline HfO₂ with an oxide layer of 50% P and 50% Yb, at 3.6×10¹⁴ cations/cm²", "family": "thinner and thicker dipole layers between amorphous silica and largely crystalline hafnia", "design": {"dopant": "P", "codopant": "Yb", "share": 50, "cations": 4}, "added_cations_1e14_per_cm2": {"P": 1.81, "Yb": 1.81}, "method": "Learned potentials made this structure. NEP89 quenched the two films, and PET-MAD relaxed them, and then, with every mass set to 25 u, melted the middle of the stack at 5000 K, held it at 3200 K for 4.5 ps, cooled it to 1400 K in 9 ps and then to 100 K, and relaxed it. r²SCAN in VASP at 420 eV (PAW, Γ point, dipole correction) then relaxed it for up to 12 steps, towards 0.12 eV/Å. Atoms tagged 0 stayed where the potentials put them, and those tagged 2 moved as one body. A threshold shift is the vacuum step of a blank, which is the same stack with a layer of HfO₂, less this stack's. The learned potential is poor for open 4f shells, so it melted Lu in place of Yb, and only the DFT relaxation tells the two apart. There Yb is trivalent, with its 4f electrons held in the core, so their levels are left out of the gap. In trials with P alone, at eight cations a cell, no chain of bonds joined the silica to the hafnia in 3 of 16 cells. The shift of such a cell is that of two separate faces with the oxide between them, and not of a bonded gate stack. Our DFT code has no PAW file of Eu, Gd or Yb with 4f in the core, so VASP calculated these cells. The undoped ones are our DFT code's. The blank's layer has as many cations as this one. What HSE06 adds to the blank is taken from a blank with eight. No cell was tested for whether bonds still join the silica to the hafnia.", "check_against_measurements": "At this dose the method failed its check. With La, Al and Y, mean shifts from the blank were 0.165 V off, where predicting no shift gives 0.166, though the three came out in the measured order. From the stack with no layer, which wasn't the check's zero, they were 0.05 V off. The measured values were interpolated or scaled from other doses, and the other elements and quantities are unchecked at this one. No measured shift was compared for P. No measured shift was compared for Yb.", "limits": "There is no silicon channel, gate metal or fixed charge, and the layer was put at the interface by hand. The potentials have no explicit long-range electrostatics. PET-MAD's energies favour large dipoles more than r²SCAN's do, so it probably exaggerates differences between layers. The slab's free faces can set its gap. The melt's height is fixed by an assumed volume for each oxide, which the added thickness mostly repeats.", "note": "This is one small glass. Its step scatters from glass to glass by 0.6 to 1.2 V, depending on the layer, so only the mean of many is a prediction. A state's shares are of its weight inside VASP's PAW spheres, and another division would give other shares.", "zero_of_the_shifts": "The blank only adds HfO₂ to HfO₂, which should shift nothing, yet its vacuum step lies 0.21 ± 0.05 V from that of the stack with no layer, for an unknown cause. So the zero of these shifts is unsure by about that much, and those from the blank were mostly more negative than the measured ones. This layer's mean shift is negative from the blank and positive from the stack with no layer, so the calculation doesn't show which way it moves a threshold.", "threshold_shift_of_all_cells_V": {"mean": -0.205, "standard_error": 0.078, "cells": 126, "mean_from_the_stack_with_no_layer": 0.014}, "r2SCAN": {"vacuum_step_hafnia_less_silica_eV": -0.82, "slab_gap_eV": 2.579, "highest_filled_state_shares": {"O": 0.86, "Si": 0.0, "Hf": 0.06, "Yb": 0.08, "P": 0.0}, "lowest_empty_state_shares": {"O": 0.57, "Si": 0.41, "Hf": 0.0, "Yb": 0.02, "P": 0.0}, "threshold_shift_V": -0.431, "largest_force_left_eV_per_angstrom": 0.295, "dopants": {"P": {"effective_coordination_number": 3.8, "oxygen_bond_angstrom": 1.534, "share_of_its_oxygens_on_Si": 0.25, "share_of_its_oxygens_on_Hf": 0.62}, "Yb": {"effective_coordination_number": 4.69, "oxygen_bond_angstrom": 2.159, "share_of_its_oxygens_on_Si": 0.75, "share_of_its_oxygens_on_Hf": 0.38}}, "Si_O_Si_bridges": 43, "oxygens_on_one_Si": 10, "O_O_bonds": 0}, "structure_from_the_learned_potentials": {"cell_angstrom": [10.5, 10.5, 28.0], "elements": "O O Si O O O O O O Si Si Si Si O O Si O Si O O O Si Si O O Si O O Si O O O O Si O Si Si O O Si O O O O O O O O Si O O O Si O O O O Si Si Si Si O Si Si O O O O O Si O O Hf O O Hf O Hf Hf O O O Hf Hf O O Hf O Hf O Hf O O O Hf O Hf O O O O O Hf O O O O O O O O O O O O O O O O Hf O O Hf Hf O O O Hf O O Hf Hf O O O Hf O O Hf Hf O Hf Hf Hf O Yb O O P O O Yb O P O O", "tags": "110010010100100011101110111010101001111001101001011001010110000100111010212121212121211122222212111112212222111211112111111211222211222212212122111111111111", "positions_angstrom": [[2.784, 5.332, 15.11], [4.875, 8.541, 9.922], [0.344, 5.976, 6.144], [9.718, 9.804, 5.333], [10.355, 6.553, 15.15], [4.152, 6.838, 7.831], [7.251, 0.693, 5.217], [8.662, 4.118, 11.377], [0.529, 8.757, 7.452], [6.115, 9.324, 10.818], [0.458, 9.596, 8.824], [3.5, 6.407, 6.404], [1.838, 5.331, 10.741], [6.832, 5.11, 6.694], [0.654, 3.058, 7.876], [5.507, 4.121, 6.563], [6.762, 10.363, 9.666], [9.128, 8.295, 10.937], [8.139, 5.373, 9.145], [6.113, 8.684, 7.837], [1.253, 2.111, 10.516], [4.325, 3.579, 9.433], [9.213, 5.262, 10.4], [4.323, 5.068, 5.948], [0.071, 8.344, 11.759], [1.575, 8.287, 11.073], [1.432, 8.839, 14.611], [5.189, 3.599, 8.071], [0.327, 2.065, 9.177], [5.562, 2.706, 5.691], [9.002, 6.693, 11.02], [8.28, 10.356, 7.421], [5.436, 0.047, 11.706], [6.818, 10.139, 8.104], [4.544, 0.043, 5.301], [0.885, 1.709, 12.133], [4.35, 5.78, 15.266], [3.352, 0.04, 13.97], [9.584, 9.059, 9.555], [5.759, 1.071, 5.854], [3.595, 9.379, 7.452], [1.95, 6.888, 10.312], [4.823, 2.512, 10.464], [9.48, 6.137, 7.074], [2.167, 5.23, 12.297], [8.721, 3.647, 7.425], [3.735, 7.748, 5.442], [1.682, 9.338, 9.852], [0.486, 8.895, 5.818], [9.28, 2.2, 9.688], [0.333, 4.913, 10.174], [1.92, 6.02, 6.622], [4.563, 8.34, 8.256], [7.207, 2.014, 11.441], [1.916, 9.595, 5.373], [3.084, 4.49, 9.777], [0.292, 7.362, 5.248], [2.089, 9.698, 13.459], [5.669, 1.649, 11.665], [8.717, 0.44, 5.949], [3.476, 9.358, 5.823], [0.119, 4.393, 5.666], [10.071, 3.192, 6.66], [8.714, 2.51, 11.2], [9.642, 1.796, 5.948], [0.574, 0.648, 8.448], [2.537, 8.474, 12.358], [1.216, 0.164, 12.471], [5.045, 2.152, 13.062], [8.234, 5.179, 7.562], [7.612, 8.757, 11.279], [5.866, 0.78, 7.45], [6.625, 5.927, 21.256], [10.426, 8.389, 18.406], [4.876, 7.041, 20.965], [4.942, 0.842, 14.686], [6.624, 4.554, 22.728], [4.778, 4.74, 18.663], [1.378, 3.264, 22.356], [5.683, 8.125, 12.806], [3.127, 4.555, 22.727], [6.734, 0.398, 19.107], [8.376, 8.514, 22.352], [10.239, 1.747, 17.442], [1.379, 9.769, 20.769], [1.411, 0.371, 17.18], [8.459, 4.289, 18.699], [10.021, 0.379, 19.054], [3.125, 5.927, 21.254], [3.126, 9.804, 22.728], [10.126, 0.681, 21.252], [10.126, 4.557, 22.729], [3.126, 2.114, 22.783], [6.626, 7.364, 22.781], [2.969, 1.735, 17.28], [1.378, 4.518, 20.772], [6.858, 6.839, 17.101], [6.159, 3.246, 18.443], [10.243, 3.199, 18.924], [1.323, 2.924, 17.023], [5.59, 9.453, 14.994], [8.374, 4.519, 20.773], [8.376, 3.263, 22.356], [6.994, 1.385, 15.391], [10.126, 2.116, 22.78], [3.125, 7.363, 22.778], [4.876, 1.792, 20.966], [10.126, 7.366, 22.78], [1.696, 2.642, 13.086], [6.601, 7.231, 15.118], [8.356, 9.976, 14.356], [8.374, 9.768, 20.768], [8.306, 0.128, 16.956], [6.375, 8.432, 18.345], [4.958, 5.776, 16.836], [3.817, 2.3, 15.533], [8.376, 7.043, 20.964], [8.396, 2.666, 17.46], [4.872, 0.58, 17.096], [6.696, 1.623, 17.525], [3.155, 0.544, 19.133], [9.984, 5.674, 19.12], [1.448, 4.43, 18.595], [6.626, 0.678, 21.255], [5.116, 4.789, 14.309], [3.216, 8.561, 18.32], [10.125, 9.807, 22.722], [1.377, 8.514, 22.352], [4.876, 9.765, 20.771], [1.378, 1.795, 20.965], [8.517, 9.379, 18.568], [1.527, 9.532, 18.664], [4.877, 4.516, 20.77], [6.627, 2.114, 22.782], [6.627, 9.805, 22.727], [4.877, 8.511, 22.354], [3.115, 5.694, 19.236], [8.376, 1.794, 20.964], [3.126, 0.678, 21.256], [10.09, 6.686, 17.03], [1.376, 7.044, 20.963], [4.802, 9.644, 18.655], [10.125, 5.929, 21.256], [4.877, 3.263, 22.354], [8.458, 8.017, 17.099], [3.335, 3.67, 13.788], [3.342, 3.304, 18.45], [9.603, 1.47, 15.439], [8.386, 0.548, 15.337], [1.33, 5.814, 17.307], [4.22, 7.367, 14.743], [1.555, 6.804, 14.087], [6.64, 5.742, 19.051], [5.594, 8.086, 14.287], [8.362, 5.455, 17.045], [9.752, 1.845, 12.222]]}, "structure_after_r2SCAN": {"cell_angstrom": [10.5, 10.5, 28.0], "elements": "O O Si O O O O O O Si Si Si Si O O Si O Si O O O Si Si O O Si O O Si O O O O Si O Si Si O O Si O O O O O O O O Si O O O Si O O O O Si Si Si Si O Si Si O O O O O Si O O Hf O O Hf O Hf Hf O O O Hf Hf O O Hf O Hf O Hf O O O Hf O Hf O O O O O Hf O O O O O O O O O O O O O O O O Hf O O Hf Hf O O O Hf O O Hf Hf O O O Hf O O Hf Hf O Hf Hf Hf O Yb O O P O O Yb O P O O", "tags": "110010010100100011101110111010101001111001101001011001010110000100111010212121212121211122222212111112212222111211112111111211222211222212212122111111111111", "positions_angstrom": [[2.865, 5.44, 14.752], [4.833, 8.542, 9.899], [0.344, 5.976, 6.144], [9.718, 9.804, 5.333], [10.029, 6.696, 14.633], [4.152, 6.838, 7.831], [7.251, 0.693, 5.217], [8.694, 4.143, 11.33], [0.529, 8.757, 7.452], [6.086, 9.257, 10.91], [0.458, 9.596, 8.824], [3.5, 6.407, 6.404], [1.762, 5.394, 10.558], [6.832, 5.11, 6.694], [0.654, 3.058, 7.876], [5.507, 4.121, 6.563], [6.713, 10.307, 9.677], [9.148, 8.329, 10.968], [8.07, 5.402, 9.127], [6.113, 8.684, 7.837], [1.166, 2.132, 10.534], [4.195, 3.546, 9.313], [9.157, 5.324, 10.359], [4.323, 5.068, 5.948], [0.126, 8.272, 11.737], [1.62, 8.314, 11.03], [1.362, 8.836, 14.618], [5.189, 3.599, 8.071], [0.296, 2.062, 9.163], [5.562, 2.706, 5.691], [8.929, 6.735, 11.007], [8.28, 10.356, 7.421], [5.42, 0.102, 11.701], [6.818, 10.139, 8.104], [4.544, 0.043, 5.301], [0.744, 1.729, 12.138], [4.405, 5.946, 14.727], [3.183, 0.16, 13.976], [9.614, 9.056, 9.568], [5.759, 1.071, 5.854], [3.595, 9.379, 7.452], [2.002, 6.952, 10.21], [4.593, 2.347, 10.227], [9.48, 6.137, 7.074], [2.032, 5.244, 12.117], [8.721, 3.647, 7.425], [3.735, 7.748, 5.442], [1.702, 9.395, 9.842], [0.486, 8.895, 5.818], [9.234, 2.21, 9.597], [0.26, 5.037, 9.99], [1.92, 6.02, 6.622], [4.563, 8.34, 8.256], [7.077, 2.158, 11.175], [1.916, 9.595, 5.373], [2.987, 4.49, 9.666], [0.292, 7.362, 5.248], [1.971, 9.743, 13.464], [5.576, 1.681, 11.412], [8.717, 0.44, 5.949], [3.476, 9.358, 5.823], [0.119, 4.393, 5.666], [10.071, 3.192, 6.66], [8.632, 2.546, 11.082], [9.642, 1.796, 5.948], [0.574, 0.648, 8.448], [2.517, 8.562, 12.351], [1.061, 0.178, 12.485], [4.891, 2.316, 12.729], [8.234, 5.179, 7.562], [7.706, 8.906, 11.34], [5.866, 0.78, 7.45], [6.568, 6.374, 20.655], [10.343, 8.847, 17.863], [4.819, 7.488, 20.364], [4.873, 1.006, 14.305], [6.566, 5.001, 22.127], [4.721, 5.102, 18.11], [1.32, 3.711, 21.755], [5.608, 8.219, 12.28], [3.07, 5.002, 22.126], [6.666, 0.82, 18.536], [8.319, 8.961, 21.75], [10.197, 2.178, 16.88], [1.322, 10.216, 20.168], [1.34, 0.809, 16.617], [8.402, 4.677, 18.133], [9.973, 0.828, 18.49], [3.068, 6.374, 20.652], [3.068, 10.251, 22.127], [10.069, 1.128, 20.651], [10.069, 5.004, 22.127], [3.069, 2.561, 22.181], [6.569, 7.81, 22.18], [2.9, 2.149, 16.755], [1.32, 4.965, 20.171], [6.798, 7.216, 16.612], [6.109, 3.626, 17.897], [10.198, 3.659, 18.32], [1.291, 3.352, 16.475], [5.639, 9.638, 14.4], [8.317, 4.966, 20.172], [8.319, 3.71, 21.754], [6.95, 1.651, 14.833], [10.069, 2.562, 22.179], [3.068, 7.81, 22.177], [4.819, 2.239, 20.364], [10.069, 7.813, 22.178], [1.554, 2.677, 13.086], [6.658, 7.432, 14.55], [8.41, 10.213, 13.955], [8.317, 10.215, 20.167], [8.26, 0.527, 16.455], [6.287, 8.817, 17.81], [5.038, 6.024, 16.267], [3.887, 2.629, 15.11], [8.318, 7.49, 20.363], [8.334, 3.054, 16.919], [4.862, 0.872, 16.534], [6.643, 2.022, 16.954], [3.103, 0.964, 18.545], [9.949, 6.111, 18.509], [1.4, 4.912, 17.968], [6.568, 1.125, 20.654], [5.109, 5.012, 13.674], [3.133, 8.985, 17.775], [10.068, 10.254, 22.12], [1.32, 8.961, 21.751], [4.818, 10.212, 20.17], [1.32, 2.242, 20.364], [8.466, 9.8, 18.034], [1.458, 9.964, 18.078], [4.82, 4.963, 20.169], [6.57, 2.56, 22.18], [6.569, 10.252, 22.126], [4.819, 8.958, 21.753], [3.068, 6.121, 18.624], [8.318, 2.241, 20.363], [3.068, 1.125, 20.655], [9.964, 7.114, 16.497], [1.318, 7.49, 20.362], [4.74, 10.022, 18.1], [10.068, 6.376, 20.655], [4.82, 3.71, 21.753], [8.364, 8.427, 16.578], [3.281, 3.812, 13.352], [3.272, 3.721, 17.91], [9.544, 1.824, 14.919], [8.361, 0.863, 14.837], [1.262, 6.294, 16.639], [4.264, 7.551, 14.254], [1.404, 6.817, 13.952], [6.568, 6.154, 18.494], [5.608, 8.25, 13.795], [8.276, 5.858, 16.54], [9.605, 1.823, 12.128]]}, "run_times": ["melt and quench of 2 cells with the learned potential PET-MAD, 64 runs (156 atoms): 1,892 to 5,159 s each on 4 vCPUs (AMD EPYC, Intel Xeon).", "r²SCAN relaxation in VASP, 128 runs (156 atoms): 728 to 9,802 s each on 16 vCPUs (AMD EPYC, Intel Xeon).", "HSE06 single point in VASP, 4 runs (156 atoms): 1,035 to 1,265 s each on 16 vCPUs (AMD EPYC, Intel Xeon)."]}